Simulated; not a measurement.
{"formula": "Ba4Ag3Sn", "space_group": "Pmm2", "property": "plasma frequency and Fermi velocity", "method": {"name": "r²SCAN", "program": "The DFT code and BoltzTraP2 26.3.1", "known_error": "In our tests on 28 metals, its plasma frequencies missed the measured ones by 13% in the median and were mostly too high, most of all in the magnets Fe and FeSn, at 1.7 and 2.6 times the measured."}, "notes": ["BoltzTraP2 interpolated the bands from 336 irreducible k-points. The sums over the Fermi surface are at 300 K, without spin–orbit coupling. The plasma frequency is Drude's, unscreened. All electrons are taken to have one mean free path λ, which isn't calculated. Correlations that make electrons heavier are left out."], "structure": {"cell": {"a": 4.938, "b": 4.976, "c": 12.199}, "sites": [["Ba", "1a", 0, 0, 0], ["Ba", "1b", 0, 0.5, 0.2786], ["Ba", "1c", 0.5, 0, 0.4995], ["Ba", "1d", 0.5, 0.5, 0.7783], ["Ag", "1a", 0, 0, 0.6978], ["Ag", "1b", 0, 0.5, 0.5764], ["Ag", "1c", 0.5, 0, 0.2005], ["Sn", "1d", 0.5, 0.5, 0.0727]], "relaxed_in": "r²SCAN", "starting_structure": "a calculated one from the Alexandria database"}, "values": {"plasma_frequency_eV": 2.29, "rms_fermi_velocity_1e5_m_per_s": 3.28, "resistivity_times_mean_free_path_1e-16_ohm_m2": 32.8, "lowest_plasma_frequency_eV": 1.42, "highest_plasma_frequency_eV": 2.78, "resistivity_times_mean_free_path_along_best_axis_1e-16_ohm_m2": 23.2, "resistivity_times_mean_free_path_along_worst_axis_1e-16_ohm_m2": 77.7}, "ground_state": {"method": "r²SCAN", "program": "dft", "energy_above_hull_meV_per_atom": 76, "magnetic_order": "none"}, "notes_on_the_results": {"notes": ["The plasma frequency is 2.78 eV along b, 2.44 along a and 1.42 along c, with a root mean square of 2.29. On their own k-mesh, these sums have 0.70 states per eV and atom at the Fermi level.", "The resistivity times λ is 23.2 × 10⁻¹⁶ Ω m² along b, 28.0 along a and 77.7 along c, with a harmonic mean of 32.8."]}, "run_times": {"this_property": ["r²SCAN single point with band energies (8 atoms, 168 k-points, bands at 56 k-points): 34 s on 4 vCPUs (Intel Xeon).", "r²SCAN single point with band energies, 4 runs (8 atoms, 168 k-points): from 14 s (bands at 140 k-points) to 30 s (bands at 320 k-points) on 16 vCPUs (AMD EPYC), summing to 91 s.", "BoltzTraP2, band interpolation and Boltzmann transport, 3 runs (8 atoms): from 2 s (6 bands, 56 irreducible k-points) to 3 s (7 bands, 336 irreducible k-points) on 4 vCPUs (Intel Xeon), summing to 7 s.", "Together these used 27 vCPU-minutes."]}}